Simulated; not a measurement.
{"formula": "Sc2Mo2C3", "space_group": "C2/m", "property": "relaxed structure and formation energy", "method": {"name": "r²SCAN", "program": "dft", "known_error": "On alloys and other crystals with few anions or none in our tests, it missed measured formation enthalpies by 0.05 eV per atom and volumes by 1.5% on average. Its competing phases and elements may have used any of our builds. Put on one zero, their energies agreed within 0.13 meV per atom in nine of ten, but about one magnetic run in fifty ended in another state."}, "notes": ["A learned potential took the relaxation's first steps, and DFT finished it. No distortion of lower symmetry was looked for, except any that an order of spins or orbitals brings, so the crystal may be unstable against one.", "The hull is built from a list of measured and predicted phases of these elements, in the same method. Most of those were relaxed by a learned potential and then loosely by DFT, which in a few left the potential's cell as it was.", "In our tests the cohesive energies of 22 transition metals missed by 0.4 eV per atom on average, and a compound carries its elements' errors in proportion.", "The states at the Fermi level are averaged over about 0.1 eV.", "A label such as C1 counts that element's sites, in the structure's order.", "The formation energy is relative to hcp Sc (ferromagnetic in r²SCAN, unlike the real metal; the moments lower that metal by about 40 meV per Sc atom), bcc Mo and graphite."], "values": {"formation_energy_eV_per_atom": -0.479, "energy_above_hull_meV_per_atom": 48, "cohesive_energy_eV_per_atom": 6.5, "band_gap_eV": 0.0, "states_at_fermi_level_per_eV_per_atom": 0.26, "unenhanced_sommerfeld_coefficient_mJ_per_K2_per_mol_of_atoms": 0.61, "density_g_per_cm3": 5.77, "volume_Å3_per_atom": 13.06, "magnetic_order": "none", "dimensions_of_bonding": 3, "is_polar": false, "nearest_neighbours_Å": {"Mo–C": 2.02, "Sc–C": 2.22}, "neighbours": {"Sc": "5 C (1 at 2.22, 2 at 2.37 and 2 at 2.43 Å), 7 Mo at 3.05 to 3.31 Å and 5 Sc (2 at 3.26, 2 at 3.28 and 1 at 3.45 Å)", "Mo": "4 C (1 at 2.02, 2 at 2.08 and 1 at 2.11 Å), 4 Mo (2 at 2.83 and 2 at 3.26 Å) and 7 Sc at 3.05 to 3.31 Å", "C1": "2 Mo at 2.02 Å (180° apart) and 4 Sc at 2.37 Å", "C2": "3 Mo (2 at 2.08 and 1 at 2.11 Å) and 3 Sc (1 at 2.22 and 2 at 2.43 Å)"}, "lowest_mixture_of_other_formulas": [{"formula": "Sc5Mo2C7", "space_group": "Cmmm", "share_of_atoms": 0.667, "formation_energy_eV_per_atom": -0.564, "structure_is_by_analogy": true}, {"formula": "ScMoC2", "space_group": "P6_3/mmc", "share_of_atoms": 0.191, "formation_energy_eV_per_atom": -0.455, "structure_is_by_analogy": true}, {"formula": "Mo", "share_of_atoms": 0.143}], "energy_above_that_mixture_meV_per_atom": -16}, "structure": {"cell": {"a": 11.106, "b": 3.259, "c": 5.44, "beta": 111.77}, "sites": [["Sc", "4i", 0.3791, 0, 0.69], ["Mo", "4i", 0.1433, 0, 0.8551], ["C", "2a", 0, 0, 0], ["C", "4i", 0.271, 0, 0.2547]], "relaxed_in": "r²SCAN", "before_relaxation": {"source": "a calculated one from the Alexandria database", "space_group": "C2/m", "cell": {"a": 11.139, "b": 3.268, "c": 5.464, "beta": 111.97}, "sites": [["Sc", "4i", 0.3789, 0, 0.6904], ["Mo", "4i", 0.1429, 0, 0.8529], ["C", "2a", 0, 0, 0], ["C", "4i", 0.2701, 0, 0.2553]]}}, "notes_on_the_results": {"notes": ["Through its 5 C, Sc shares edges with 5 Sc and 3 Mo, and corners with 2 Sc (Sc–C–Sc 180°) and 7 Mo. Through its 4 C, Mo shares edges with 3 Sc and 2 Mo, and corners with 7 Sc and 3 Mo (Mo–C–Mo 103 to 180°).", "The crystal lies 48 meV per atom above another structure of this formula, one from OQMD in space group C2/m too but with its atoms arranged differently. That structure has a formation energy of −0.527 eV per atom and 13.0 Å³ per atom, and is listed with 7 atoms in its primitive cell. On its own mesh of k-points, that structure's gap is zero in r²SCAN.", "The relaxed crystal is itself among the listed phases, one built by analogy with a form of Lu₂Mo₂C₃.", "No lower state came from starting with parallel spins.", "It has no gap, as the valence and conduction bands overlap, by at least 0.41 eV."]}, "run_times": {"relaxation_and_ground_state": ["The learned potential PET-MAD, first guess at the structure, which DFT may not use (7 atoms): 12 s on 4 vCPUs (AMD EPYC).", "r²SCAN single point, 4 runs (7 atoms): from 15 s (384 k-points, light settings) to 25 s (384 k-points, spin-polarised, light settings) on 4 vCPUs (Intel Xeon), summing to 80 s.", "r²SCAN single point (7 atoms, 1,024 k-points): 6 s on 16 vCPUs (AMD EPYC).", "r²SCAN relaxation (7 atoms, 432 k-points, 7 steps): 6 s on 16 vCPUs (AMD EPYC).", "r²SCAN single point with band energies, 2 runs (7 atoms, 525 k-points): 15 s (bands at 2,457 k-points) and 16 s (bands at 642 k-points) on 16 vCPUs.", "r²SCAN single point with band energies, 2 runs (7 atoms, 525 k-points): 22 s (bands at 75 k-points) and 30 s (bands at 108 k-points) on 4 vCPUs (Intel Xeon).", "Together these used 21 vCPU-minutes."]}}